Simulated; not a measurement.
{"formula": "Sm3NiAlS7", "space_group": "P6_3", "property": "lattice thermal conductivity", "of": {"temperature_K": 600}, "method": {"name": "the phonons' Boltzmann equation with three-phonon, four-phonon and isotope scattering but none by spins, and wave-like tunnelling between branches, on forces from r²SCAN", "program": "Our DFT code, phono3py 4.13 and FourPhonon 1.3, with our own scripts for the force constants", "known_error": "In our test of r²SCAN near 300 K on 7 crystals with such strongly damped phonons, it was typically a factor of 1.4 from the measured value, and mostly too low. None of those was a metal or a magnet, or held hydrogen."}, "notes": ["The crystal is taken as perfectly ordered, and any mixing of its elements on one kind of site, as in a solid solution, would usually lower the conductivity, and greatly if their masses differ widely.", "The conductivity is a mean over directions, for the perfect lattice as it is at 0 K, whether or not that survives to this temperature.", "The force constants were fitted to the forces in 58 randomly displaced supercells, with Born charges found by perturbation theory in our DFT code with PBEsol+U, on the crystal as relaxed in that, with a U of 6.2 eV on Ni.", "The forces are those of the antiferromagnetic state that was calculated, at 0 K. Heat that the spins carry is left out, and so is their scattering of phonons. That scattering would lower the lattice's part, above all where the spins are disordered. In our test at 300 K, MnF₂, MnO and MnTe, and NiO and Fe₂O₃ with a U, came out at 0.7 to 1.4 times their measured conductivities, but Cr₂O₃ at 3.4 times.", "The strongest bonds set the cubic forces' share, which says little of a loosely held atom.", "The carriers' medians are weighted by the heat that each mode carries, and that of the free path needn't be the product of the other two. These medians follow whichever modes still carry the heat, so more scattering can raise them.", "Branches are counted from the lowest at each wavevector.", "The phonons' mesh has 225 wavevectors, and a listed mode's share of the heat is that of all its equivalent wavevectors together. The modes nearest Γ also stand for the longer waves that the mesh misses, so their shares, and those of the lowest frequencies, depend on the mesh.", "Tunnelling between branches is in the conductivity, and is left out of the shares of the heat and of the medians.", "The 4f levels of Sm, which scatter phonons and hold heat in a real crystal, are left out.", "An element's sites are numbered in the order in which the structure lists them.", "The heat capacity and the diffusivity too are the vibrations' alone.", "Wavevectors q are in the reciprocal axes of the conventional cell.", "Our tests of these vibrations against measurement had no crystal with a partly filled 4f shell in the core.", "The remaining notes are on the crystal's structure and ground state.", "Sm is calculated as trivalent, with its 4f electrons held in the core, so their moment and levels are left out. Its PAW file is pslibrary's, regenerated with an added f projector that was set by agreement with VASP.", "Sm's empty 4f level may really lie below the conduction band, and narrow the gap.", "r²SCAN can choose the wrong magnetic order, or give one to a crystal that really has none."], "caution": "Some of these results are doubtful; see the notes after them.", "structure": {"cell": {"a": 9.74, "c": 6.185}, "sites": [["Sm", "6c", 0.1554, 0.3763, 0], ["Ni", "2a", 0, 0, 0.3268], ["Al", "2b", "1/3", "2/3", 0.4242], ["S", "2b", "1/3", "2/3", 0.784], ["S", "6c", 0.0976, 0.2287, 0.5879], ["S", "6c", 0.0922, 0.5691, 0.276]], "relaxed_in": "r²SCAN", "starting_structure": "a calculated one from the Materials Project"}, "values": {"conductivity_W_per_m_K": 1.0, "conductivity_by_axis_W_per_m_K": {"a": 0.85, "b": 0.85, "c": 1.3}, "isotopically_pure_conductivity_W_per_m_K": 1.0, "conductivity_in_100_nm_grains_W_per_m_K": 0.84, "conductivity_by_axis_within_one_100_nm_grain_W_per_m_K": {"a": 0.73, "b": 0.73, "c": 1.1}, "frequency_below_which_heat_is_carried_in_100_nm_grains_cm-1": {"50%": 39, "90%": 99}, "percent_of_heat_by_the_lowest_three_branches_in_100_nm_grains": 71, "lattice_thermal_diffusivity_mm2_per_s": 0.52, "isochoric_heat_capacity_MJ_per_m3_K": 1.91, "heat_carriers": {"median_free_path_nm": 18, "median_speed_km_per_s": 2.3, "median_lifetime_ps": 6.5, "percent_of_heat_capacity_that_carries_half_the_heat": 0.47}, "frequency_below_which_heat_is_carried_cm-1": {"50%": 35, "90%": 84}, "percent_of_heat_by_frequency_cm-1": {"0 to 40": 59, "40 to 60": 20, "60 to 80": 9, "80 to 100": 4, "100 to 120": 2, "120 to 140": 1, "over 140": 4}, "percent_of_heat_by_branch": {"1": 28, "2": 27, "3": 22, "4": 5, "5": 2, "6": 1, "7 to 72": 16}, "modes_that_carry_the_most_heat": [{"branch": 3, "at": "q = (0, 0, 1/9)", "equivalent_wavevectors": 2, "frequency_cm-1": 27, "speed_km_per_s": 4.5, "lifetime_ps": 29, "percent_of_heat": 8.4}, {"branch": 2, "at": "q = (1/5, 0, 1/9)", "equivalent_wavevectors": 12, "frequency_cm-1": 27, "speed_km_per_s": 2.5, "lifetime_ps": 11, "percent_of_heat": 6.3}, {"branch": 1, "at": "q = (1/5, 0, 0)", "equivalent_wavevectors": 6, "frequency_cm-1": 21, "speed_km_per_s": 2.5, "lifetime_ps": 17, "percent_of_heat": 6.3}, {"branch": 3, "at": "q = (1/5, 0, 0)", "equivalent_wavevectors": 6, "frequency_cm-1": 35, "speed_km_per_s": 3.5, "lifetime_ps": 8.8, "percent_of_heat": 6.0}, {"branch": 1, "at": "q = (1/5, 0, 1/9)", "equivalent_wavevectors": 12, "frequency_cm-1": 23, "speed_km_per_s": 2.2, "lifetime_ps": 13, "percent_of_heat": 5.9}, {"branch": 2, "at": "q = (1/5, 0, 0)", "equivalent_wavevectors": 6, "frequency_cm-1": 22, "speed_km_per_s": 2.7, "lifetime_ps": 14, "percent_of_heat": 5.8}, {"branch": 3, "at": "q = (1/5, 0, 1/9)", "equivalent_wavevectors": 12, "frequency_cm-1": 45, "speed_km_per_s": 3.2, "lifetime_ps": 5.6, "percent_of_heat": 5.3}, {"branch": 1, "at": "q = (1/5, 0, 2/9)", "equivalent_wavevectors": 12, "frequency_cm-1": 35, "speed_km_per_s": 2.5, "lifetime_ps": 8.1, "percent_of_heat": 3.5}], "heat_capacity_weighted_anharmonic_linewidth_percent_of_frequency": 4.6, "cubic_forces_at_classical_thermal_displacements_percent_of_harmonic": 25, "four_phonon_percent_of_heat_carrying_phonons_scattering": 8, "tunnelling_percent_of_conductivity": 25}, "ground_state": {"method": "r²SCAN", "program": "our DFT code", "energy_above_hull_meV_per_atom": 0, "magnetic_order_without_4f_moments": "antiferromagnetic"}, "notes_on_the_results": {"notes": ["The conductivity would be 7% higher without four-phonon scattering, and unchanged in the relaxation-time approximation.", "Our own correction for the longest sound waves, which phono3py's mesh samples poorly, gives 14% of the conductivity.", "The grains' walls are taken to scatter every phonon. The conductivity in grains includes 0.25 W/(m K) of tunnelling, which was calculated again with the walls' scattering added to the modes' widths. The values by axis within one grain include tunnelling.", "Tunnelling isn't calculated again for the mean values without four-phonon scattering and with one isotope of each element, but is held at 0.25 W/(m K).", "By the fitted force constants, the lowest optical mode at Γ is 47 cm⁻¹, moving the atoms mostly perpendicular to c, with 87% of its kinetic energy on Sm and 12% on S; and the lowest mode of the waves that double the cell, at M, is 40 cm⁻¹, moving the atoms mostly perpendicular to c, with 78% of its kinetic energy on Sm and 19% on S (11% on S3). A mode can be low because its atoms are heavy, so these shares needn't show which atom is held most loosely.", "At 600 K its phonons are strongly damped. Heat then also shifts their frequencies, which is left out, and can change the value by a third or more.", "A separate calculation of its harmonic spectrum, by frozen waves, found no imaginary mode at its own wavevectors.", "The remaining notes are on the crystal's structure and ground state.", "Without a U, the gap in r²SCAN of a compound with moments on an open d shell can be several times too narrow."]}, "run_times": {"this_property": ["Drawing of randomly displaced supercells: 3 s on 4 vCPUs (AMD EPYC).", "Our DFT code, r²SCAN single point, 62 runs (spin-polarised): from 20 s (72 atoms, 4 k-points) to 4.9 min (120 atoms, 12 k-points) on 16 vCPUs (AMD EPYC), summing to 60 min.", "Our DFT code, PBEsol+U single point (24 atoms, 36 k-points, spin-polarised): 83 s on 4 vCPUs (AMD EPYC).", "Our DFT code, PBEsol+U single point (24 atoms, 96 k-points, spin-polarised): 42 s on 16 vCPUs (AMD EPYC).", "Our DFT code, PBEsol+U relaxation (24 atoms, 36 k-points, spin-polarised, 8 steps): 2.6 min on 16 vCPUs (AMD EPYC).", "Our DFT code, PBEsol+U single point with band energies, 2 runs (24 atoms, 96 k-points, spin-polarised): 58 s (bands at 41 k-points) and 76 s (bands at 59 k-points) on 16 vCPUs (AMD EPYC).", "Our DFT code, PBEsol+U DFPT permittivity and Born charges with their ground state (24 atoms, 45 k-points, 288-point k-mesh for the field's response in a reduced basis, spin-polarised): 8.6 min on 32 vCPUs (Intel Xeon).", "phono3py and FourPhonon, phonon Boltzmann transport with three-phonon scattering and randomly sampled four-phonon processes, after a fit of force constants to given forces (24 atoms, 225 three-phonon q-points): 3.7 min on 16 vCPUs (AMD EPYC).", "Together these used 23 vCPU-hours."]}}